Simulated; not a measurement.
{"formula": "C9H9N3O2", "space_group": "P-1", "property": "electric field gradients and quadrupole couplings", "method": {"name": "r²SCAN+rVV10", "program": "dft", "known_error": "In our tests on 74 crystals, 83 quadrupole couplings of various elements lay typically 10% from the measured ones, and within 25% four times in five, though small ones can be far off."}, "notes": ["The gradients are for atoms at rest. Vzz is the tensor's principal value of largest size. A coupling is the size of eQVzz/h, for the isotope's tabulated quadrupole moment Q (Stone, IAEA, INDC(NDS)-0833, 2021). A site's number counts its element's sites in the structure's order.", "Our tests had no ²H, and no ¹⁴N in a molecule. Where water or a CH₃, NH₃ or NH₄ group turns, a measured coupling is an average, and can be far smaller."], "caution": "Some of these results are doubtful; see the notes after them.", "values": {"sites": {"C1": {"Vzz_1e21_V_per_m2": -2.24, "asymmetry": 0.1}, "C2": {"Vzz_1e21_V_per_m2": -2.81, "asymmetry": 0.91}, "C3": {"Vzz_1e21_V_per_m2": 1.96, "asymmetry": 0.2}, "C4": {"Vzz_1e21_V_per_m2": 1.23, "asymmetry": 0.39}, "C5": {"Vzz_1e21_V_per_m2": 1.85, "asymmetry": 0.96}, "C6": {"Vzz_1e21_V_per_m2": 3.14, "asymmetry": 0.18}, "C7": {"Vzz_1e21_V_per_m2": 2.21, "asymmetry": 0.61}, "C8": {"Vzz_1e21_V_per_m2": 2.93, "asymmetry": 0.19}, "C9": {"Vzz_1e21_V_per_m2": 3.7, "asymmetry": 0.15}, "H1": {"Vzz_1e21_V_per_m2": 2.75, "asymmetry": 0.03, "isotope": "2H", "quadrupole_coupling_size_MHz": 0.19, "highest_NQR_line_MHz": 0.144}, "H2": {"Vzz_1e21_V_per_m2": 2.69, "asymmetry": 0.05, "isotope": "2H", "quadrupole_coupling_size_MHz": 0.186, "highest_NQR_line_MHz": 0.142}, "H3": {"Vzz_1e21_V_per_m2": 2.75, "asymmetry": 0.03, "isotope": "2H", "quadrupole_coupling_size_MHz": 0.19, "highest_NQR_line_MHz": 0.144}, "H4": {"Vzz_1e21_V_per_m2": 2.88, "asymmetry": 0.05, "isotope": "2H", "quadrupole_coupling_size_MHz": 0.199, "highest_NQR_line_MHz": 0.152}, "H5": {"Vzz_1e21_V_per_m2": 2.73, "asymmetry": 0.09, "isotope": "2H", "quadrupole_coupling_size_MHz": 0.189, "highest_NQR_line_MHz": 0.146}, "H6": {"Vzz_1e21_V_per_m2": 2.9, "asymmetry": 0.06, "isotope": "2H", "quadrupole_coupling_size_MHz": 0.2, "highest_NQR_line_MHz": 0.153}, "H7": {"Vzz_1e21_V_per_m2": 2.82, "asymmetry": 0.06, "isotope": "2H", "quadrupole_coupling_size_MHz": 0.195, "highest_NQR_line_MHz": 0.149}, "H8": {"Vzz_1e21_V_per_m2": 2.71, "asymmetry": 0.07, "isotope": "2H", "quadrupole_coupling_size_MHz": 0.188, "highest_NQR_line_MHz": 0.144}, "H9": {"Vzz_1e21_V_per_m2": 2.73, "asymmetry": 0.07, "isotope": "2H", "quadrupole_coupling_size_MHz": 0.188, "highest_NQR_line_MHz": 0.144}, "O1": {"Vzz_1e21_V_per_m2": -21.7, "asymmetry": 0.76, "isotope": "17O", "quadrupole_coupling_size_MHz": 13.4, "highest_NQR_line_MHz": 3.69}, "O2": {"Vzz_1e21_V_per_m2": -22.2, "asymmetry": 0.7, "isotope": "17O", "quadrupole_coupling_size_MHz": 13.8, "highest_NQR_line_MHz": 3.83}, "N1": {"Vzz_1e21_V_per_m2": -2.58, "asymmetry": 0.16, "Vzz_axis": "along c", "isotope": "14N", "quadrupole_coupling_size_MHz": 1.28, "highest_NQR_line_MHz": 1.01}, "N2": {"Vzz_1e21_V_per_m2": -4.47, "asymmetry": 0.75, "Vzz_axis": "at 90° to its shortest bond (to N)", "isotope": "14N", "quadrupole_coupling_size_MHz": 2.21, "highest_NQR_line_MHz": 2.07}, "N3": {"Vzz_1e21_V_per_m2": 8.4, "asymmetry": 0.78, "Vzz_axis": "at 20° to its shortest bond (to N)", "isotope": "14N", "quadrupole_coupling_size_MHz": 4.15, "highest_NQR_line_MHz": 3.92}}}, "structure": {"cell": {"a": 6.419, "b": 6.853, "c": 10.578, "alpha": 76.56, "beta": 75.38, "gamma": 66.4}, "sites": [["C", "2i", 0.0055, 0.2686, 0.2724], ["C", "2i", 0.0429, 0.761, 0.3306], ["C", "2i", 0.0523, 0.7349, 0.591], ["C", "2i", 0.1418, 0.6925, 0.8249], ["C", "2i", 0.1582, 0.2276, 0.4497], ["C", "2i", 0.1641, 0.2133, 0.5829], ["C", "2i", 0.2534, 0.7257, 0.3684], ["C", "2i", 0.2577, 0.7143, 0.4988], ["C", "2i", 0.375, 0.2261, 0.1112], ["H", "2i", 0.0619, 0.8026, 0.898], ["H", "2i", 0.3045, 0.71, 0.7726], ["H", "2i", 0.1803, 0.529, 0.8794], ["H", "2i", 0.3213, 0.1779, 0.6181], ["H", "2i", 0.2931, 0.1881, 0.0467], ["H", "2i", 0.4063, 0.7097, 0.2931], ["H", "2i", 0.4145, 0.6907, 0.5311], ["H", "2i", 0.3928, 0.3819, 0.0719], ["H", "2i", 0.4551, 0.8969, 0.8817], ["O", "2i", 0.1338, 0.2077, 0.8425], ["O", "2i", 0.2235, 0.7674, 0.1126], ["N", "2i", 0.044, 0.774, 0.1919], ["N", "2i", 0.2344, 0.2338, 0.2422], ["N", "2i", 0.3342, 0.2079, 0.3456]], "relaxed_in": "r²SCAN+rVV10", "starting_structure": "a measured one from the Crystallography Open Database"}, "ground_state": {"method": "r²SCAN+rVV10", "program": "dft", "energy_above_hull_meV_per_atom": 352, "magnetic_order": "none"}, "notes_on_the_results": {"notes": ["By Löwdin's projections, N1's p orbital along the axis of Vzz holds 1.13 electrons, and the two across it 1.06 each on average; N2's p orbital along the axis of Vzz holds 1.41 electrons, and the two across it 1.14 each on average; N3's p orbital along the axis of Vzz holds 0.98 electrons, and the two across it 1.41 each on average. These counts move charge from anions to cations, so they compare only between sites with like neighbours, and to about 0.03 electron. In our tests such counts followed large changes of a gradient, but not always those of about 10%.", "Where the asymmetry is near 1, Vzz's sign and axis say little.", "The remaining notes are on the crystal's structure and ground state.", "Its volume ends 8% smaller than in the measured structure from which it began. The calculation leaves out thermal and zero-point expansion.", "In our tests on crystals of molecules, so narrow a gap in r²SCAN+rVV10 was typically 25 to 40% narrower than HSE06's, which may itself be too narrow."]}, "run_times": {"this_property": ["r²SCAN+rVV10 single point with electric field gradients (46 atoms, 108 k-points): 19 s on 16 vCPUs (AMD EPYC).", "r²SCAN+rVV10 single point (46 atoms, 108 k-points): 32 s on 16 vCPUs (AMD EPYC).", "Together these used 14 vCPU-minutes."]}}